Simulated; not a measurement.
{"formula": "CeAlSi2", "space_group": "P-3m1", "property": "plasma frequency and Fermi velocity", "method": {"name": "r²SCAN", "program": "The DFT code and BoltzTraP2 26.3.1", "known_error": "In our tests on 28 metals, its plasma frequencies missed the measured ones by 13% in the median and were mostly too high, most of all in the magnets Fe and FeSn, at 1.7 and 2.6 times the measured."}, "notes": ["BoltzTraP2 interpolated the bands from 2496 irreducible k-points. The sums over the Fermi surface are at 300 K, without spin–orbit coupling, averaged over magnetic domains. The plasma frequency is Drude's, unscreened. All electrons are taken to have one mean free path λ, which isn't calculated. Correlations that make electrons heavier are left out.", "These are the figures of the magnetic order that is given, and can change much with that order.", "Where Ce's 4f states lie at the Fermi level, their correlation can make the real velocity and plasma frequency far lower.", "The remaining notes are on the crystal's structure and ground state.", "r²SCAN leaves the 4f electron of trivalent Ce at the Fermi level, which can make an insulator a metal. A partly filled 4f shell has several states in r²SCAN, and a calculation can end in one that is up to 0.1 eV per atom above the lowest.", "r²SCAN can give a metal moments that are too large, or that the real one lacks, and can choose the wrong order."], "caution": "The crystal's structure or ground state is in some doubt; see the notes after the results.", "values": {"plasma_frequency_eV": 2.6, "rms_fermi_velocity_1e5_m_per_s": 3.84, "resistivity_times_mean_free_path_1e-16_ohm_m2": 30.9, "lowest_plasma_frequency_eV": 1.28, "highest_plasma_frequency_eV": 3.05, "resistivity_times_mean_free_path_along_best_axis_1e-16_ohm_m2": 22.9, "resistivity_times_mean_free_path_along_worst_axis_1e-16_ohm_m2": 105}, "structure": {"cell": {"a": 4.146, "c": 11.201}, "sites": [["Ce", "2c", 0, 0, 0.1811], ["Al", "2d", "1/3", "2/3", 0.4169], ["Si", "2d", "1/3", "2/3", 0.0065], ["Si", "2d", "1/3", "2/3", 0.6451]], "relaxed_in": "r²SCAN", "starting_structure": "a calculated one from the Materials Project"}, "ground_state": {"method": "r²SCAN", "program": "dft", "energy_above_hull_meV_per_atom": 0, "magnetic_order": "antiferromagnetic", "kind_of_order_is_decided_in_this_method": false}, "notes_on_the_results": {"notes": ["The plasma frequency is 3.05 eV in the ab plane and 1.28 along c, with a root mean square of 2.60.", "The resistivity times λ is 22.9 × 10⁻¹⁶ Ω m² in the ab plane and 105 along c, with a harmonic mean of 30.9.", "The remaining notes are on the crystal's structure and ground state.", "The magnetic order is undecided, since the lowest states are too close to rank with confidence.", "A distortion to a lower symmetry strains the crystal by up to 0.3% and shifts atoms by up to 0.01 Å, which is averaged out in the structure that is given."]}, "run_times": {"this_property": ["r²SCAN single point with band energies, 9 runs (8 atoms, 576 k-points, spin-polarised): from 97 s (bands at 138 k-points) to 2.8 min (bands at 832 k-points) on 16 vCPUs (AMD EPYC), summing to 19 min.", "BoltzTraP2, band interpolation and Boltzmann transport, 4 runs (8 atoms, 12 bands): from 5 s (138 irreducible k-points) to 38 s (2,496 irreducible k-points) on 4 vCPUs (AMD EPYC), summing to 56 s.", "Together these used 5.1 vCPU-hours."]}}